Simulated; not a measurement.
{"formula": "Cs2Fe(SO4)2·2H2O", "space_group": "P-1", "property": "band gap", "method": {"name": "HSE06, without phonons or spin–orbit coupling", "program": "dft", "known_error": "In our tests on 44 magnetic insulators of 3d metals, HSE06 missed the measured gap, mostly an edge of absorption, by 0.7 eV on average, and was usually too wide."}, "notes": ["Whether the gap is direct is judged in the zone of the magnetic cell, which is twice as large as the crystal's primitive cell and folds its bands.", "Excitations within a partly filled d shell can absorb light far below this gap.", "The remaining notes are on the crystal's structure and ground state.", "r²SCAN+U can choose the wrong magnetic order, or give one to a crystal that really has none."], "caution": "The crystal's structure or ground state is in some doubt; see the notes after the results.", "values": {"band_gap_eV": 4.36, "gap_type": "direct", "least_direct_gap_eV": 4.36, "sizes_of_the_largest_moments_within_atomic_spheres_μB": {"Fe": 3.5}}, "structure": {"cell": {"a": 5.345, "b": 7.414, "c": 8.068, "alpha": 117.79, "beta": 90.37, "gamma": 108.04}, "sites": [["Cs", "2i", 0.3125, 0.6996, 0.2549], ["Fe", "1a", 0, 0, 0], ["H", "2i", 0.1447, 0.9003, 0.681], ["H", "2i", 0.1605, 0.1655, 0.3742], ["S", "2i", 0.3586, 0.6922, 0.7836], ["O", "2i", 0.0033, 0.0436, 0.288], ["O", "2i", 0.1532, 0.7486, 0.9053], ["O", "2i", 0.2562, 0.4567, 0.6522], ["O", "2i", 0.3933, 0.2481, 0.088], ["O", "2i", 0.412, 0.8181, 0.6811]], "relaxed_in": "r²SCAN+U (U = 2.5 eV on Fe)", "starting_structure": "a calculated one from the Open Quantum Materials Database"}, "ground_state": {"method": "r²SCAN+U", "program": "dft", "energy_above_hull_meV_per_atom": 3, "band_gap_eV": 3.69, "magnetic_order": "antiferromagnetic"}, "notes_on_the_results": {"notes": ["The remaining notes are on the crystal's structure and ground state.", "Started from a learned potential's guess instead, DFT relaxes the crystal into another form, with space group C2/m and 14.51 Å³ per atom, which is 7 meV per atom lower, and which the energy above the hull doesn't count."]}, "run_times": {"this_property": ["HSE06 single point with band energies (38 atoms, 12 k-points, bands at 7 k-points, spin-polarised): 2.2 min on 16 vCPUs (Intel Xeon)."]}}